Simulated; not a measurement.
{"formula": "Na2InCrSe4", "space_group": "P2/m", "property": "band gap", "method": {"name": "HSE06, without phonons or spin–orbit coupling", "program": "dft", "known_error": "In our tests on 44 magnetic insulators of 3d metals, HSE06 missed the measured gap, mostly an edge of absorption, by 0.7 eV on average, and was usually too wide."}, "notes": ["Whether the gap is direct is judged in the zone of the magnetic cell, which is twice as large as the crystal's primitive cell and folds its bands.", "HSE06 can open a false gap in a magnetic chalcogenide, pnictide or intermetallic compound of V, Cr, Fe, Co or Ni that is really a metal, or make a real gap far too wide: in one of our tests three times the measured one.", "HSE06 with spin–orbit coupling isn't set up here for magnets.", "Spin–orbit coupling, which is left out, may change this gap.", "The remaining notes are on the crystal's structure and ground state.", "r²SCAN can choose the wrong magnetic order, or give one to a crystal that really has none."], "values": {"band_gap_eV": 1.63, "gap_type": "indirect", "least_direct_gap_eV": 1.94, "band_gap_with_spin_orbit_eV": null}, "structure": {"cell": {"a": 6.743, "b": 3.883, "c": 7.228, "beta": 108.13}, "sites": [["Na", "1a", 0, 0, 0], ["Na", "1e", 0.5, 0.5, 0], ["In", "1f", 0, 0.5, 0.5], ["Cr", "1g", 0.5, 0, 0.5], ["Se", "2m", 0.2549, 0, 0.7161], ["Se", "2n", 0.2799, 0.5, 0.293]], "relaxed_in": "r²SCAN", "starting_structure": "a calculated one from the Alexandria database"}, "ground_state": {"method": "r²SCAN", "program": "dft", "energy_above_hull_meV_per_atom": 21, "band_gap_eV": 1.29, "magnetic_order": "antiferromagnetic"}, "run_times": {"this_property": ["HSE06 single point with band energies (16 atoms, 18 k-points, bands at 7 k-points, spin-polarised): 80 s on 16 vCPUs (Intel Xeon).", "PBEsol+U single point (16 atoms, 8 k-points, spin-polarised): 9 s on 4 vCPUs (Intel Xeon).", "HSE06 single point (16 atoms, 18 k-points, spin-polarised): 36 s on 16 vCPUs (Intel Xeon).", "Together these used 32 vCPU-minutes."]}}